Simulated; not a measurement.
{"material": "amorphous Si₂₅Se₆₀Te₁₅", "nominal_atomic_percent": {"Se": 60.0, "Si": 25.0, "Te": 15.0}, "how_its_cells_were_made": "A learned potential (a NEP) cooled 6 melts of about 100 atoms (starting temperature 1200 K) at 0.7 K/ps, under 0.3 GPa, and another, PET-MAD, annealed them. VASP, in r²SCAN+rVV10 without spin, then relaxed each glass's atoms and volume at 0 K. The melts were cooled under a load, which was chosen to bring six trial glasses near their measured densities. So fast a quench leaves more disorder than a real glass has, and the composition may really crystallise or unmix.", "cells": 6, "density": {"method": "The volume that VASP's r²SCAN+rVV10 gave after the learned potential's quench.", "known_error": "It was about 4% under the measured density in 32 chalcogenide glasses and films.", "g_per_cm3": 3.83}, "thermal_conductivity": {"method": "Calculated by the harmonic theory of Allen and Feldman, in r²SCAN+rVV10 without spin, by our plane-wave PAW DFT code. That relaxed each cell's atoms again at its volume, to 0.003 eV/Å, and found its force constants by perturbation theory, at 300 eV and Γ. They were interpolated to 4×4×4 wavevectors, with the long-ranged forces of the Born charges. A mode's diffusivity sums its couplings to the others by the heat flux, and we gave that sum's delta function a Gaussian's standard deviation of 0.43 to 0.44 meV, which is four spacings of the lower half of the modes. The modes have Bose–Einstein statistics, and the structure is frozen at every temperature. Anharmonicity, the long free paths of sound waves, any electrons' heat and a film's interfaces are left out.", "known_error": "It usually reads low, and it failed its check on changes. For about 35 chalcogenide glasses and films at room temperature, it gave a median of about 0.75 of the measured value, and 0.6 to 1.15 for eight in ten. Most bulk selenides read about 0.7, as did Ge₂Sb₂Te₅, the best-measured film, while one laboratory's films and two Te-rich glasses mostly read high. It followed the changes among bulk Ge–Ga–Se glasses, but among like tellurides it did worse than assuming none. Other temperatures are unchecked, and many such glasses soften or crystallise below 600 K.", "numerical_tests": "In tests on about ten chalcogenide cells, another k-point moved the value at 300 K by up to 4%, and the recommended 500 eV by about 1% at most. Leaving out the Born charges' forces lowered it by 2 to 6%. VASP's force constants, with our own sum, gave 7% more in one cell. Twice the atoms moved GeSe₂'s by −1 ± 3%.", "cautions": ["Some of these results are doubtful; see the notes after them."], "at_300_k_w_per_m_k": 0.135, "its_standard_error_over_the_cells": 0.003, "by_cell_at_300_k_w_per_m_k": {"1": 0.137, "2": 0.128, "3": 0.138, "4": 0.137, "5": 0.128, "6": 0.144}, "thermal_diffusivity_at_300_k_mm2_per_s": 0.115, "by_temperature_w_per_m_k": {"100 K": 0.114, "150 K": 0.123, "200 K": 0.129, "250 K": 0.133, "300 K": 0.135, "400 K": 0.138, "500 K": 0.14, "600 K": 0.14}, "notes_on_the_results": {"cautions": ["In cell 1, some interpolated modes away from Γ are imaginary, and are left out.", "Cell 1: It had an imaginary mode of 2.7 cm⁻¹ at Γ, and was pushed along that and relaxed again."]}}, "minimum_thermal_conductivity": {"method": "Cahill and Pohl's formula, for comparison, with the speeds of sound from Voigt's averages of VASP's r²SCAN+rVV10 elastic constants. For those a learned potential proposed how the ions follow a strain.", "known_error": "It reads high. For about 35 chalcogenides, the value at 300 K was a median 1.3 times the measured one, and 1.1 to 2.1 for eight in ten. Such cells' Young's moduli average about 14% under the measured ones, so the speeds are probably a little low.", "longitudinal_and_transverse_speeds_km_per_s": [2.1, 1.12], "at_300_k_w_per_m_k": 0.24, "at_high_temperature_w_per_m_k": 0.24}, "thermodynamics": {"method": "Our harmonic sums over the same r²SCAN+rVV10 modes of our DFT code, at constant volume.", "known_error": "They weren't checked against measurements. They leave out anharmonicity, expansion, the glass transition and the configurational entropy.", "heat_capacity_j_per_g_k": {"100 K": 0.209, "150 K": 0.253, "200 K": 0.28, "250 K": 0.297, "300 K": 0.308, "400 K": 0.32, "500 K": 0.327, "600 K": 0.33}, "vibrational_entropy_at_300_k_j_per_k_and_mole_of_atoms": 38.2, "zero_point_energy_mev_per_atom": 34.8}, "vibrations": {"method": "Our sums over the same harmonic r²SCAN+rVV10 modes and Allen–Feldman diffusivities of our DFT code, with the cells pooled. A participation ratio is 1 where all atoms share a mode's energy equally.", "known_error": "They weren't checked against measurements. In four cells of various glasses, VASP's wavenumbers agreed within about 5 cm⁻¹ (root mean square). So small a cell describes the lowest band poorly, and overstates a localised mode's participation ratio.", "columns": ["per cent of the modes", "their mean diffusivity in mm²/s", "per cent of the conductivity at 300 K", "their mean participation ratio at Γ", "per cent of the infrared intensity at Γ, by the Born charges of every cell"], "by_wavenumber_per_cm": {"0 to 50": [16.6, 0.277, 44.0, 0.36, 0.6], "50 to 100": [22.0, 0.146, 30.4, 0.36, 1.4], "100 to 150": [16.1, 0.077, 11.5, 0.3, 1.6], "150 to 200": [7.9, 0.026, 1.9, 0.12, 2.0], "200 to 250": [11.4, 0.014, 1.4, 0.1, 2.9], "250 to 300": [1.1, 0.001, 0.0, 0.03, 0.6], "300 to 350": [2.7, 0.007, 0.2, 0.05, 3.3], "350 to 400": [6.9, 0.082, 4.2, 0.1, 56.6], "400 to 450": [7.3, 0.079, 3.9, 0.12, 18.8], "450 to 500": [7.6, 0.05, 2.4, 0.11, 12.1], "500 to 550": [0.5, 0.005, 0.0, 0.04, 0.2]}}, "dielectric_response": {"method": "Perturbation theory in r²SCAN+rVV10 by our DFT code, on one shifted k-point, with the ions' part from the harmonic modes at Γ. One soft mode can dominate that part in a cell, so these are medians over every cell.", "known_error": "These weren't checked against measurements, and defect levels in a quenched cell's gap can inflate them. In 99 chalcogenide cells the electronic constant was a median 6% above that of a method in VASP, and the static one 9%. In cell 5, the program warned that the k-points may be too few for this response.", "electronic_dielectric_constant": 5.83, "static_dielectric_constant": 7.72, "mean_born_charges_e": {"Se": -1.02, "Si": 2.27, "Te": 0.34}}, "run_times": ["r²SCAN+rVV10 relaxation, perturbation theory with a field and Allen–Feldman sums in our DFT code, 6 runs (100 atoms): 964 to 2,059 s each on 16 vCPUs (AMD EPYC)."]}